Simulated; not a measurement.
{"formula": "K2Na2Eu4Ta2O13", "space_group": "C2/c", "property": "orbital make-up of the electronic states", "method": {"name": "r²SCAN, with Löwdin's projections of the states", "program": "our DFT code", "known_error": "In our tests on 61 crystals, our DFT code and VASP agreed within 0.05 eV on a centre and 1 point on a share nine times in ten, but another choice of orbitals often changes a share by 10 to 60% of itself, and typically moves a centre by 0.1 eV, or by 0.3 for an early metal's d and 0.7 for a metal's p."}, "notes": ["Our DFT code projects the states on free atoms' orbitals, made orthogonal by Löwdin's method, and our own script averages over energy, so counts and shares are approximate.", "A shell's centre is the mean energy of the middle 80% of its filled states, over all its element's atoms, and its marks are the means around their 10% and 90% points. Its count includes its share of the bonds, so a formally empty shell has one too.", "What a shell has below the lowest energy that is counted, as in the 2s bands of N, O and F, is left out, so its count can be short.", "Energies are from the valence-band top, and states are counted down to −12 eV, or −17 for K 3p. A shell may have gaps between its marks, so its centre is a mean and needn't be a level. Weight in a distant band can pull a mark far out, and the centre too.", "The shares of the highest filled and the lowest empty state are means over any states that are degenerate with them. Those within 0.3 eV can differ, since a flatter band nearby can outweigh that state.", "The rest of the states lies in shells that aren't named, such as most elements' outer s, or in no orbital, as between the atoms. Most metals' empty p shells aren't projected on, so their neighbours' counts and shares take in part of that weight.", "The d shell of Eu is wide enough to take in part of the neighbours' states, so its weight in the filled states can be too high.", "These states are calculated without spin–orbit coupling, which would split Eu 4f and Ta 5d.", "The remaining notes are on the crystal's structure and ground state.", "r²SCAN puts Eu's filled 4f levels too high, which narrows the gap of a compound of divalent Eu or closes it, and its volume can be 5% too small. It also binds trivalent Eu too weakly, by about 0.6 eV for each Eu atom beyond its usual error, in our test against measurement.", "Beside the open 4f shell of trivalent Ce, Eu or Yb, the gap in r²SCAN usually opens at the 4f levels, and was 4 to 8 times too narrow in our tests on five oxides.", "r²SCAN can choose the wrong magnetic order, or give one to a crystal that really has none."], "caution": "The crystal's structure or ground state is in some doubt; see the notes after the results.", "structure": {"cell": {"a": 24.121, "b": 5.66, "c": 11.206, "beta": 116.6}, "sites": [["K", "8f", 0.2496, 0.0487, 0.1329], ["Na", "8f", 0.1586, 0.4652, 0.5236], ["Eu", "8f", 0.0627, 0.4663, 0.6743], ["Eu", "8f", 0.0627, 0.0416, 0.9485], ["Ta", "8f", 0.151, 0.0316, 0.2818], ["O", "4e", 0, 0.7417, 0.25], ["O", "8f", 0.001, 0.2508, 0.4786], ["O", "8f", 0.1021, 0.2298, 0.342], ["O", "8f", 0.1307, 0.1912, 0.6376], ["O", "8f", 0.1321, 0.2736, 0.1418], ["O", "8f", 0.1339, 0.2277, 0.8754], ["O", "8f", 0.2357, 0.0591, 0.3763]], "relaxed_in": "r²SCAN", "starting_structure": "a measured one from the Crystallography Open Database"}, "values": {"filled_shells": {"K 3p": {"electrons_per_atom": 6.0, "centre_eV": -13.09, "lower_mark_eV": -13.2, "upper_mark_eV": -13.0}, "Eu 5d": {"electrons_per_atom": 1.2, "centre_eV": -2.87, "lower_mark_eV": -4.2, "upper_mark_eV": -1.5}, "Eu 4f": {"electrons_per_atom": 6.2, "centre_eV": -0.96, "lower_mark_eV": -1.9, "upper_mark_eV": -0.3}, "Ta 5d": {"electrons_per_atom": 2.5, "centre_eV": -4.01, "lower_mark_eV": -4.4, "upper_mark_eV": -3.2}, "O 2p": {"electrons_per_atom": 4.9, "centre_eV": -2.5, "lower_mark_eV": -4.1, "upper_mark_eV": -1.2}}, "shares_within_0.3_eV_of_the_valence_band_top_percent": {"Eu 4f": 66, "O 2p": 30, "Eu 5d": 1, "the rest": 2}, "shares_within_0.3_eV_of_the_conduction_band_bottom_percent": {"Eu 4f": 85, "O 2p": 12, "Eu 5d": 1, "the rest": 2}, "shares_of_the_highest_filled_state_percent": {"Eu 4f": 62, "O 2p": 34, "Eu 5d": 2, "the rest": 2}, "shares_of_the_lowest_empty_state_percent": {"Eu 4f": 91, "O 2p": 6, "Eu 5d": 1, "the rest": 2}, "other_spins_edge_below_the_valence_band_top_eV": 0.86, "other_spins_edge_above_the_conduction_band_bottom_eV": 3.49, "top_and_bottom_have_opposite_spins": false}, "ground_state": {"method": "r²SCAN", "program": "our DFT code", "energy_above_hull_meV_per_atom": 0, "magnetic_order": "ferromagnetic", "kind_of_order_is_decided_in_this_method": false}, "notes_on_the_results": {"notes": ["The highest energy at which K 3p holds most of the states is −12.92 eV, and the next band begins 8.30 eV above that.", "The remaining notes are on the crystal's structure and ground state.", "Its Eu has a moment of about 6 μB, which marks it as trivalent, or nearly so. The real trivalent ion has no moment in its ground state, since its orbital moment, which is left out here, cancels its spin. r²SCAN also puts its one empty majority-spin 4f level at or just above the Fermi level, which closes any real gap or makes it far too narrow.", "The magnetic order is undecided, since the lowest states are too close to rank with confidence."]}, "run_times": {"this_property": ["Our DFT code, r²SCAN single point with density of states (46 atoms, 108 k-points, 600-point k-mesh for the density of states, spin-polarised): 13 min on 16 vCPUs (AMD EPYC)."]}}